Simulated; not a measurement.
{"step": "AlHCl2* → AlHCl* + Cl*", "face": "θ-CuAl₂(001)", "about": "Part of a network of reactions for the thermal atomic layer deposition of CuAl2 on itself. The slab was cut from the crystal at rev-vdW-DF2's lattice (a = 6.044, c = 4.870 Å), and is 7.1 Å thick, with its lowest 55% of atoms held and Al outermost. In rev-vdW-DF2 it had the lowest surface energy of 29 endings of 9 low-index faces that aren't polar, each in its smallest cell, at chemical potentials midway between those of the film's equilibria with its two neighbouring solids. In rev-vdW-DF2's tests of this slab with Cl, CO and an adatom, a finer k-mesh than the energies' moved an energy of adsorption by up to 0.07 eV (5.8%), a wider cell (where the site was the same) by 0.02 eV (1.8%), and more held layers by 0.10 eV (8.0%), where the percentages are of those energies' mean size. The film is taken to be this form of the crystal, though it may grow in another, or be amorphous.", "method": "Plane-wave PAW DFT in our DFT code. rev-vdW-DF2 made the structures and vibrations, from starts that learned potentials proposed, and r²SCAN+rVV10, optB88-vdW and RPBE are single points on those structures. optB88-vdW is close kin to rev-vdW-DF2, so their agreement shows little, and RPBE has no dispersion, so it binds large fragments too weakly. A star marks what is adsorbed. Each fragment is alone in its cell on a clean face, where a film that grows is crowded and rough. Energies are electronic, with no zero-point energy unless they say so. The slab is Al64Cu24, with its lowest 48 atoms held, in a cell of 1.46 nm² by 25 Å, with a dipole correction. Its k-mesh is 3×3 for structures and 3×3 for energies, which are extrapolated from a Gaussian smearing of 0.2 eV. Each energy had a search for lower electronic states. rev-vdW-DF2's also tested for a magnet, and the other methods have spin only where it found one. Wavenumbers are with the slab held still, so by the reduced mass the stretch of a bond to one of its atoms is too low, by up to about half where that atom is much the lighter. Reactants and products are each at their lowest found, and apart, from runs that aren't among those timed here. Free molecules and solids were relaxed in rev-vdW-DF2 too, in cells and meshes of their own, and each method has one cutoff for them and the slab. Atoms count as bonded within 1.22 times the sum of their covalent radii plus 0.1 Å, and hollows of different stacking aren't told apart.", "search": "The learned potential PET-MAD began 18 scans and 40 guesses with the bonds half made, and refined the lowest, which it also tried at 24 other places. Another learned potential climbed from 32 copies of the lowest tops. DFT tried 4 of the lowest paths, and a lower one may exist. Moves between sites and conformers are taken to be faster than the step. One calculator jumped between all these structures, which is the likely cause of any warning on its trajectory's energy.", "known_errors": ["Against 15 barriers of small molecules on Ru, Rh, Ir and NiAl, derived from measurements (three are those of functionals that match molecular beams, one of them RPBE), the mean absolute error was 0.41 eV (46% of the mean size) in rev-vdW-DF2, 0.50 (55%) in r²SCAN+rVV10, 0.35 (39%) in optB88-vdW and 0.16 (18%) in RPBE. On average rev-vdW-DF2 put the 7 from the gas 0.56 eV (77%) too low, the 5 splittings on the surface 0.29 eV (31%) too low and the 3 recombinations 0.28 eV (22%) too high. In rev-vdW-DF2, 29 differences between them of over 0.2 eV (0.87 on average) were 58% off, and 86% had the right sign. So rev-vdW-DF2 missed our pass mark (0.2 eV and 25%, with differences under 50% off and 85% right in sign). RPBE met it. Trends between faces are barely tested. No measured case had a halogen, a precursor or a large ligand, or was on Mo or a silicide.", "In all 26 whole reactions that were checked against tabulated enthalpies (of metal halides, carbonyls and RuO₄), all four methods put the way from the gaseous precursor to the film too far uphill, by a mean 1.6 to 1.9 eV a molecule (47% to 57% of the mean size). Their spread doesn't show this error, and how it's shared among the steps is unknown.", "A random 162 steps were searched again on PET-MAD alone, about three times as hard and from another seed. In rev-vdW-DF2 its top was over 0.1 eV lower (about 14% of a typical barrier) in 24, and that much higher in 11. Only 10 of the lower ones were converged saddles that lead to the products, and those were at most 0.5 eV lower.", "As a test of the program alone, VASP made r²SCAN+rVV10 single points on the same structures for 1099 steps of smaller fragments without spin. Its barriers differed from our DFT code's by a mean 0.004 eV (0.6% of their mean size), and by at most 0.03."], "outcome": "The top is a saddle that was converged on DFT's forces, with a negative curvature along its mode. DFT relaxations from its two sides gave the structures before and after it. Those could stop at 0.05 eV/Å, so either may be a shelf and no true minimum.", "top_above_the_reactants_eV": {"rev-vdW-DF2": 0.23, "r²SCAN+rVV10": 0.38, "optB88-vdW": 0.22, "RPBE": 0.19, "range": "0.19 eV, 75% of their mean size (0.16 eV without RPBE)"}, "top_above_the_free_molecule_eV": {"rev-vdW-DF2": -1.49, "r²SCAN+rVV10": -1.53, "optB88-vdW": -1.54, "RPBE": -0.98, "range": "0.56 eV, 40% of their mean size (0.05 eV without RPBE)", "signs": "agree"}, "reaction_energy_eV": {"rev-vdW-DF2": 0.06, "r²SCAN+rVV10": 0.19, "optB88-vdW": -0.02, "RPBE": -0.04, "range": "0.23 eV, of values near zero (0.21 eV without RPBE)", "signs": "differ, but only by RPBE's"}, "rates": {"about": "By transition-state theory, at kT/h over the highest in free energy of the top and the two sides, with no tunnelling, diffusion or count of equivalent paths. Where two fragments meet, a constant is per site, and is to be multiplied by both coverages. The adsorbate's atoms vibrate harmonically on a rigid slab, with imaginary modes and those under 50 cm⁻¹ raised to that, which understates the entropy of what is loosely bound.", "°C": [200, 300, 400], "forward": {"rev-vdW-DF2_zero_point_change_to_the_top_eV": -0.02, "rev-vdW-DF2_prefactor_over_the_top_at_300_°C_per_s": "4.0e+12", "log10_rate_constant_per_s": {"rev-vdW-DF2": [10.3, 10.7, 11.0], "r²SCAN+rVV10": [8.8, 9.5, 9.9], "optB88-vdW": [10.5, 10.9, 11.1], "RPBE": [10.8, 11.1, 11.4], "range": [2.0, 1.6, 1.5], "range_without_RPBE": [1.7, 1.4, 1.2]}}, "backward": {"rev-vdW-DF2_zero_point_change_to_the_top_eV": 0.0, "rev-vdW-DF2_prefactor_over_the_top_at_300_°C_per_s": "1.7e+12", "log10_rate_constant_per_s": {"rev-vdW-DF2": [10.5, 10.8, 11.0], "r²SCAN+rVV10": [10.3, 10.6, 10.9], "optB88-vdW": [9.7, 10.1, 10.5], "RPBE": [9.8, 10.2, 10.5], "range": [0.8, 0.7, 0.5], "range_without_RPBE": [0.8, 0.7, 0.5]}}, "from_the_gas": {"about": "Of an ideal gas that is trapped at every collision, and then either leaves or takes this step, on 15 sites a nm².", "collisions_per_site_and_s_at_10_Pa": [8100.0, 7400.0, 6800.0], "log10_chance_per_collision": {"rev-vdW-DF2": [0.0, 0.0, 0.0], "r²SCAN+rVV10": [0.0, 0.0, 0.0], "optB88-vdW": [0.0, 0.0, 0.0], "RPBE": [0.0, 0.0, 0.0], "range": [0.0, 0.0, 0.0], "range_without_RPBE": [0.0, 0.0, 0.0]}}}, "in_rev-vdW-DF2": {"apart": {"AlHCl2*": "Al to 2 Al; Cl to 1 Al; H to 1 Al", "AlHCl*": "Al to 3 Al; H to 1 Al", "Cl*": "Cl to 1 Al"}, "along_the_path": {"before": {"eV_against_the_top_on_the_structures_mesh": -0.24, "parting_Al1–Cl2_Å": 2.26, "bonded": "Al to 2 Al; Cl to 1 Al; H to 1 Al"}, "top": {"eV_against_the_top_on_the_structures_mesh": 0.0, "parting_Al1–Cl2_Å": 2.98, "bonded": "Al to 3 Al; Cl to 1 Al; H to 1 Al"}, "after": {"eV_against_the_top_on_the_structures_mesh": -0.01, "parting_Al1–Cl2_Å": 3.36, "bonded": "Al to 3 Al; Cl to 1 Al; H to 1 Al"}}, "at_the_top": {"bonds_to_the_slab_Å": {"Al1–Al(s)": [2.69, 2.69, 2.7], "Cl2–Al(s)": [2.23], "H4–Al(s)": [1.75]}, "own_bonds_Å": {"Al1–Cl3": 2.12, "Al1–H4": 1.75}, "bader_charge_e": -1.23, "bader_charges_e": {"Al1": 1.25, "Cl2": -0.83, "Cl3": -0.81, "H4": -0.84}, "work_function_eV": {"clean": 4.06, "with_it": 4.82}, "largest_move_of_a_slab_atom_Å": 0.41, "wavenumbers_cm-1": "29i 40 65 69 104 146 182 264 515 578 1215 1248", "structure_Å": "Al1 0.00 0.00 2.18; Cl2 -2.02 -2.18 2.49; Cl3 0.40 -0.14 4.25; H4 -1.56 0.74 1.85; Al(s) 0.39 -1.48 -0.03; Al(s) 1.44 1.32 0.33; Al(s) -1.66 0.51 0.12; Al(s) -2.48 -2.57 0.34"}}, "notes": ["No barrier was sought between the gas and its adsorbed state."], "run_times": ["a search for a fragment's poses with the learned potential PET-MAD (92 atoms): 512 s on 16 vCPUs (AMD EPYC).", "a search for a step's saddles with the learned potential PET-MAD (92 atoms): 636 s on 16 vCPUs (AMD EPYC).", "rev-vdW-DF2 search for a saddle and its ends in our DFT code, with the learned potential PET-MAD choosing the steps, 2 runs (92 atoms): 562 to 1,250 s each on 16 vCPUs (AMD EPYC).", "rev-vdW-DF2 relaxation of a slab in our DFT code (88 atoms): 45 s on 16 vCPUs (AMD EPYC).", "rev-vdW-DF2 single point on a slab in our DFT code, with a search for lower electronic states, 3 runs (88 to 92 atoms): 29 to 281 s each on 16 vCPUs (AMD EPYC).", "r²SCAN+rVV10 single point on a slab in our DFT code, with a search for lower electronic states, 2 runs (88 to 92 atoms): 112 to 171 s each on 16 vCPUs (AMD EPYC).", "optB88-vdW single point on a slab in our DFT code, with a search for lower electronic states, 2 runs (88 to 92 atoms): 32 to 59 s each on 16 vCPUs (AMD EPYC).", "RPBE single point on a slab in our DFT code, with a search for lower electronic states, 2 runs (88 to 92 atoms): 34 to 65 s each on 16 vCPUs (AMD EPYC).", "searches for saddles and their ends with a learned potential, and not DFT (92 atoms): 5 s on one shared H100.", "rev-vdW-DF2 force constants of an adsorbate by finite differences in our DFT code (92 atoms): 742 s on 16 vCPUs (AMD EPYC)."]}